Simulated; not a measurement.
{"formula": "Tb(SeO3)Cl", "space_group": "Pnma", "property": "phonon spectrum", "method": {"name": "harmonic phonons by finite displacements in r²SCAN", "program": "Our DFT code for the forces and phonopy 4.13 for the interpolation, with our own scripts for the force constants and sums", "known_error": "In our tests of r²SCAN on insulators without moments, the highest optical frequency at Γ, without any longitudinal shift, was typically 1.3% from the measured one (91 crystals) and the entropy at 298 K 1.2% (62), with nine in ten within about 6 and 4%, but one soft polar mode was 30% too low."}, "notes": ["The force constants are from frozen waves at 8 distinct wavevectors, on a superlattice that is at least 13 Å across.", "The LO–TO splitting is from Born charges and ε∞ found by perturbation theory in our DFT code with r²SCAN.", "The optical frequencies at Γ are without the shift of the longitudinal modes.", "The sums over the modes are given whether or not the crystal survives to each temperature, and leave out anharmonicity and thermal expansion.", "The sums also lack the part of the 4f electrons that are held in the core.", "An instability between the calculated wavevectors could be missed, as could a weak one to a uniform strain.", "The Debye temperature is that of a Debye spectrum with the same mean frequency, and can lie far from the usual one, which rests on the sound waves.", "The dispersion's lines are in the reciprocal axes of the conventional cell, and run from Γ up to the wave that doubles the primitive cell. A point with * is interpolated, which is least sure for the lowest branches, and can make a real mode imaginary. At ζ = 0 the longitudinal modes have their shift for that direction.", "Wavevectors q are in the reciprocal axes of the conventional cell.", "Our tests of these vibrations against measurement had no crystal with a partly filled 4f shell in the core.", "The remaining notes are on the crystal's structure and ground state.", "Tb is calculated as trivalent, with its 4f electrons held in the core, so their moment and levels are left out. Its PAW file is pslibrary's, regenerated with an added f projector that was set by agreement with VASP.", "Tb's filled 4f level can really lie above the anions' bands, and narrow the gap greatly.", "The gap in r²SCAN is usually too narrow, unless a real 4f level lies inside it."], "structure": {"cell": {"a": 7.308, "b": 6.977, "c": 8.832}, "sites": [["Tb", "4c", 0.1046, 0.25, 0.0385], ["Se", "4c", 0.2117, 0.25, 0.6319], ["Cl", "4c", 0.4376, 0.25, 0.1841], ["O", "4c", 0.2507, 0.25, 0.8185], ["O", "8d", 0.1413, 0.5736, 0.069]], "relaxed_in": "r²SCAN", "starting_structure": "a calculated one from the Materials Project"}, "values": {"has_imaginary_modes": false, "highest_frequency_cm-1": 908, "optical_frequencies_at_gamma_cm-1": [40, 58, 62, 65, 67, 70, 71, 79, 81, 85, 93, 97, 97, 103, 106, 106, 107, 109, 119, 132, 139, 142, 143, 149, 154, 158, 178, 179, 186, 193, 198, 203, 211, 215, 226, 229, 232, 232, 238, 246, 252, 285, 296, 301, 303, 332, 340, 346, 348, 420, 431, 436, 439, 495, 513, 514, 527, 652, 652, 701, 704, 731, 761, 781, 830, 859, 870, 873, 876], "highest_longitudinal_frequency_at_gamma_cm-1": 908, "frequencies_at_zone_boundary_cm-1": {"q = (1/2, 0, 0)": [26, 26, 47, 47, 56, 56, 67, 67, 73, 73, 76, 76, 94, 94, 97, 97, 107, 107, 119, 119, 124, 124, 133, 133, 142, 142, 146, 146, 163, 163, 185, 185, 189, 189, 211, 211, 223, 223, 233, 233, 236, 236, 262, 262, 292, 292, 303, 303, 334, 334, 348, 348, 431, 431, 443, 443, 501, 501, 539, 539, 652, 652, 702, 702, 744, 744, 815, 815, 867, 867, 873, 873], "q = (1/2, 0, 1/2)": [28, 28, 35, 35, 69, 69, 74, 74, 74, 74, 81, 81, 86, 86, 100, 100, 103, 103, 107, 107, 121, 121, 128, 128, 150, 150, 153, 153, 163, 163, 187, 187, 190, 190, 209, 209, 225, 225, 231, 231, 243, 243, 247, 247, 296, 296, 298, 298, 335, 335, 347, 347, 434, 434, 438, 438, 505, 505, 525, 525, 652, 652, 702, 702, 757, 757, 809, 809, 873, 873, 876, 876], "q = (0, 0, 1/2)": [30, 30, 48, 48, 67, 67, 69, 69, 79, 79, 79, 79, 91, 91, 97, 97, 100, 100, 103, 103, 121, 121, 136, 136, 138, 138, 143, 143, 163, 163, 185, 185, 192, 192, 208, 208, 228, 228, 233, 233, 247, 247, 265, 265, 290, 290, 304, 304, 334, 334, 348, 348, 425, 425, 438, 438, 501, 501, 525, 525, 652, 652, 702, 702, 765, 765, 810, 810, 869, 869, 895, 895], "q = (0, 1/2, 0)": [42, 42, 46, 46, 57, 57, 71, 71, 82, 82, 89, 89, 103, 103, 106, 106, 107, 107, 129, 129, 130, 130, 134, 134, 138, 138, 146, 146, 155, 155, 169, 169, 210, 210, 210, 210, 224, 224, 226, 226, 231, 231, 241, 241, 294, 294, 309, 309, 344, 344, 354, 354, 425, 425, 438, 438, 499, 499, 515, 515, 693, 693, 744, 744, 772, 772, 783, 783, 864, 864, 872, 872], "q = (0, 1/2, 1/2)": [45, 45, 57, 57, 68, 68, 75, 75, 85, 85, 87, 87, 90, 90, 108, 108, 108, 108, 123, 123, 126, 126, 134, 134, 144, 144, 153, 153, 155, 155, 161, 161, 200, 200, 213, 213, 224, 224, 232, 232, 237, 237, 241, 241, 299, 299, 307, 307, 345, 345, 353, 353, 423, 423, 438, 438, 499, 499, 515, 515, 697, 697, 727, 727, 757, 757, 795, 795, 864, 864, 887, 887], "q = (1/2, 1/2, 1/2)": [54, 54, 54, 54, 65, 65, 65, 65, 89, 89, 89, 89, 98, 98, 98, 98, 122, 122, 122, 122, 135, 135, 135, 135, 139, 139, 139, 139, 165, 165, 165, 165, 211, 211, 211, 211, 224, 224, 224, 224, 236, 236, 236, 236, 303, 303, 303, 303, 348, 348, 348, 348, 434, 434, 434, 434, 508, 508, 508, 508, 706, 706, 706, 706, 779, 779, 779, 779, 872, 872, 872, 872], "q = (1/2, 1/2, 0)": [57, 57, 57, 57, 63, 63, 63, 63, 87, 87, 87, 87, 111, 111, 111, 111, 119, 119, 119, 119, 126, 126, 126, 126, 145, 145, 145, 145, 160, 160, 160, 160, 208, 208, 208, 208, 225, 225, 225, 225, 239, 239, 239, 239, 302, 302, 302, 302, 348, 348, 348, 348, 434, 434, 434, 434, 508, 508, 508, 508, 709, 709, 709, 709, 779, 779, 779, 779, 867, 867, 867, 867]}, "dispersion_cm-1": {"(ζ, 0, 0)": {"ζ = 0": [0, 0, 0, 40, 58, 62, 65, 67, 70, 71, 79, 85, 92, 93, 97, 97, 103, 106, 107, 108, 109, 119, 132, 139, 142, 143, 149, 155, 158, 178, 179, 186, 193, 198, 211, 215, 217, 227, 229, 232, 232, 246, 252, 267, 285, 296, 301, 303, 332, 340, 346, 348, 420, 436, 439, 450, 495, 513, 527, 552, 652, 652, 701, 704, 731, 761, 800, 830, 861, 870, 873, 876], "ζ = 1/4*": [13, 30, 31, 36, 59, 60, 66, 67, 68, 73, 78, 82, 88, 93, 96, 99, 104, 111, 114, 115, 115, 117, 137, 139, 140, 143, 144, 150, 158, 174, 178, 186, 192, 194, 210, 215, 218, 226, 231, 232, 233, 241, 256, 265, 287, 297, 298, 304, 332, 337, 347, 348, 424, 435, 439, 448, 496, 508, 531, 548, 652, 652, 701, 703, 735, 755, 805, 825, 862, 871, 873, 874], "ζ = 1/2": [26, 26, 47, 47, 56, 56, 67, 67, 73, 73, 76, 76, 94, 94, 97, 97, 107, 107, 119, 119, 124, 124, 133, 133, 142, 142, 146, 146, 163, 163, 185, 185, 189, 189, 211, 211, 223, 223, 233, 233, 236, 236, 262, 262, 292, 292, 303, 303, 334, 334, 348, 348, 431, 431, 443, 443, 501, 501, 539, 539, 652, 652, 702, 702, 744, 744, 815, 815, 867, 867, 873, 873]}, "(0, ζ, 0)": {"ζ = 0": [0, 0, 0, 40, 58, 62, 65, 68, 70, 71, 79, 81, 85, 93, 97, 103, 106, 106, 107, 109, 113, 119, 132, 139, 142, 143, 149, 154, 174, 178, 179, 186, 193, 198, 203, 211, 215, 226, 229, 232, 232, 238, 246, 252, 285, 296, 301, 318, 332, 346, 348, 354, 420, 431, 436, 439, 495, 513, 514, 527, 652, 701, 704, 731, 761, 763, 781, 830, 859, 870, 873, 876], "ζ = 1/4*": [19, 24, 52, 57, 62, 63, 65, 71, 76, 78, 78, 84, 86, 101, 103, 105, 107, 107, 109, 113, 120, 124, 127, 138, 139, 142, 151, 158, 158, 173, 175, 178, 197, 204, 208, 212, 220, 226, 227, 231, 231, 235, 240, 248, 289, 296, 303, 315, 336, 348, 349, 355, 422, 430, 437, 438, 496, 508, 513, 521, 666, 707, 718, 742, 758, 766, 779, 818, 860, 870, 871, 875], "ζ = 1/2": [42, 42, 46, 46, 57, 57, 71, 71, 82, 82, 89, 89, 103, 103, 106, 106, 107, 107, 129, 129, 130, 130, 134, 134, 138, 138, 146, 146, 155, 155, 169, 169, 210, 210, 210, 210, 224, 224, 226, 226, 231, 231, 241, 241, 294, 294, 309, 309, 344, 344, 354, 354, 425, 425, 438, 438, 499, 499, 515, 515, 693, 693, 744, 744, 772, 772, 783, 783, 864, 864, 872, 872]}, "(0, 0, ζ)": {"ζ = 0": [0, 0, 0, 40, 58, 62, 67, 68, 70, 71, 79, 81, 85, 93, 97, 97, 103, 106, 106, 107, 109, 119, 132, 141, 142, 143, 149, 154, 158, 178, 179, 186, 193, 198, 203, 213, 226, 229, 232, 232, 238, 246, 251, 284, 285, 296, 301, 303, 332, 340, 346, 348, 420, 431, 438, 439, 495, 513, 514, 532, 652, 652, 701, 704, 761, 781, 789, 830, 859, 873, 876, 908], "ζ = 1/4*": [18, 26, 38, 44, 60, 67, 69, 69, 71, 75, 79, 79, 86, 91, 94, 95, 98, 101, 106, 116, 121, 122, 125, 136, 138, 144, 146, 151, 159, 171, 179, 189, 193, 194, 204, 211, 227, 229, 233, 233, 241, 251, 252, 278, 286, 294, 302, 304, 332, 338, 346, 348, 422, 429, 438, 439, 496, 507, 519, 530, 652, 652, 701, 704, 761, 775, 796, 824, 863, 872, 883, 905], "ζ = 1/2": [30, 30, 48, 48, 67, 67, 69, 69, 79, 79, 79, 79, 91, 91, 97, 97, 100, 100, 103, 103, 121, 121, 136, 136, 138, 138, 143, 143, 163, 163, 185, 185, 192, 192, 208, 208, 228, 228, 233, 233, 247, 247, 265, 265, 290, 290, 304, 304, 334, 334, 348, 348, 425, 425, 438, 438, 501, 501, 525, 525, 652, 652, 702, 702, 765, 765, 810, 810, 869, 869, 895, 895]}}, "density_of_states": {"bin_width_cm-1": 50, "percent_of_modes": [3, 17, 18, 9, 14, 4, 7, 1, 6, 1, 5, 0, 0, 2, 3, 4, 1, 6, 0]}, "mean_frequency_cm-1": 303, "mean_frequency_by_element_cm-1": {"Tb": 133, "Se": 258, "Cl": 143, "O": 429}, "debye_temperature_of_the_mean_frequency_K": 582, "widest_gap_cm-1": 100, "branch_groups": [{"branches": 48, "range_cm-1": [0, 318], "kinetic_energy_percent": {"O": 32, "Cl": 25, "Tb": 25, "Se": 19}}, {"branches": 4, "range_cm-1": [332, 355], "kinetic_energy_percent": {"O": 92}}, {"branches": 4, "range_cm-1": [420, 450], "kinetic_energy_percent": {"O": 78, "Se": 20}}, {"branches": 4, "range_cm-1": [495, 552], "kinetic_energy_percent": {"O": 83, "Se": 16}}, {"branches": 8, "range_cm-1": [652, 830], "kinetic_energy_percent": {"O": 87, "Se": 13}}, {"branches": 4, "range_cm-1": [859, 908], "kinetic_energy_percent": {"O": 90}}], "zero_point_energy_meV_per_atom": 56.4, "vibrational_free_energy_meV_per_atom": {"50 K": 56, "100 K": 53, "200 K": 37, "298 K": 13, "600 K": -97, "1000 K": -300}, "vibrational_entropy_J_per_K_mol_atoms": {"50 K": 3.3, "100 K": 9.4, "200 K": 19.5, "298 K": 27.0, "600 K": 42.3, "1000 K": 54.5}, "isochoric_heat_capacity_J_per_K_mol_atoms": {"50 K": 6.0, "100 K": 11.7, "200 K": 17.3, "298 K": 20.1, "600 K": 23.3, "1000 K": 24.3}, "isochoric_specific_heat_at_298_K_J_per_g_K": 0.376, "mean_on_site_force_constant_N_per_m": {"Tb": 217, "Se": 548, "Cl": 55, "O": 237}, "rms_displacement_along_one_axis_at_298_K_Å": {"Tb": 0.09, "Se": 0.1, "Cl": 0.153, "O": 0.127}, "rms_displacement_along_one_axis_at_0_K_Å": {"Tb": 0.034, "Se": 0.041, "Cl": 0.066, "O": 0.066}, "rms_displacement_by_axis_at_298_K_Å": {"Tb": {"a": 0.103, "b": 0.08, "c": 0.085}, "Se": {"a": 0.099, "b": 0.098, "c": 0.101}, "Cl": {"a": 0.13, "b": 0.195, "c": 0.122}, "O": {"a": 0.139, "b": 0.113, "c": 0.127}}}, "ground_state": {"method": "r²SCAN", "program": "our DFT code", "energy_above_hull_meV_per_atom": 0, "magnetic_order_without_4f_moments": "none"}, "notes_on_the_results": {"notes": ["The zone's boundary is listed only where a wave doubles the cell. The softest mode there has 49% of its kinetic energy on Tb, 26% on Se, 14% on O and 11% on Cl, and moves the atoms mostly along b."]}, "run_times": {"this_property": ["Our DFT code, r²SCAN single point (24 atoms, 32 k-points): 30 s on 4 vCPUs (AMD EPYC).", "Our DFT code, r²SCAN single point, 91 runs: from 16 s (24 atoms, 32 k-points) to 43 s (48 atoms, 16 k-points) on 16 vCPUs (AMD EPYC), summing to 42 min.", "Our DFT code, r²SCAN DFPT permittivity and Born charges with their ground state (24 atoms, 24 k-points, 96-point k-mesh for the field's response in a reduced basis): 3.5 min on 16 vCPUs (AMD EPYC).", "phonopy, phonon spectrum and thermal properties from given force constants (24 atoms): 5 s on 4 vCPUs (AMD EPYC).", "phonopy, phonon density of states from given force constants (24 atoms): 2 s on 4 vCPUs (AMD EPYC).", "phonopy, phonon dispersion from given force constants (24 atoms): 2 s on 4 vCPUs (AMD EPYC).", "Together these used 12 vCPU-hours."]}}